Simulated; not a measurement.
{"material": "amorphous Hf₀.₈B₀.₂O₁.₉ on GaN", "family": "amorphous insulators on GaN and silicon carbide", "design": {"channel": "GaN", "host": "Hf", "guest": "B", "share": 0.2, "nitrogen": 0}, "what": "one periodic stack of amorphous Hf₀.₈B₀.₂O₁.₉ and GaN(0001), with two interfaces", "formula": "Ga120Hf32B8H18N120O85", "method": "Quenched from the melt with the learned potential PET-MAD, and partly relaxed in r²SCAN with the channel's inner planes held. The barriers use this stack's line-up, HSE06 edges for the channel, and dielectric-dependent PBE0 edges for the vibrating glass. The channel is two mirrored halves, whose backs are capped with hydrogen and face each other across a gap.", "check_against_measurements": {"summary": "Barriers for holes were compared with 18 photoemission values from three groups, mostly of simple oxides on GaN. A change of insulator within one group's values was 0.63 eV off, against 1.03 eV for predicting no change, but among the metal oxides alone it was hardly better than predicting no change. Barriers for electrons failed the same check (1.6 eV off, no better than no change), and oxynitrides, the interface's own dipole and the other properties are unchecked.", "properties": {"barrier for holes": {"bar": "missed, with an error in a change of 0.63 eV, where 0.5 was allowed and predicting no change gives 1.03", "least_change_taken_as_resolved": "0.65 eV"}}, "failed": {"barrier for electrons": "an error in a change of 1.63 eV, against a bar of 0.50 and 1.60 for predicting no change"}}, "known_limit": "Against 12 measured cases on GaN and SiC, ten of this method's conduction edges were within about 0.8 eV, as often high as low. MgO's was about 3 eV too low, and that of an oxide of Al and Ti 1.5 eV too high. So a change in the barrier for electrons between insulators was no better than predicting none.", "caveats": ["By our own rule, a cell is partly crystallised if its cations' strongest Bragg peak is over half a perfect crystal's. Glassy ones have 0.15 to 0.4 of it, and some lie between.", "The hybrid's gaps of these glasses can miss those of real films by about 2 eV either way. Silica's is 9.9 eV against a measured 8.9 (Afanas'ev and Stesmans, 2000), and MgO's barriers on GaN are 2.3 eV for holes and 0.1 for electrons, against a measured 1.2 and 2.8 (Supardan and colleagues, 2019)."], "against_photoemission": "This very pair wasn't compared. In the check's HfO₂ on GaN, the barrier for holes is 0.31 eV above the median of 2 series of measurements (whose values span 1.3 eV). This design may miss by another amount.", "quench_ps": 13.8, "partly_crystallised": false, "strongest_bragg_peak_of_the_cations": 0.242, "barriers_ev": {"electrons": 1.956, "holes": 1.211}, "r2scan_gap_at_one_k_point_ev": 2.355, "largest_force_left_ev_angstrom": 0.098, "structure_from_learned_potential": {"lattice_angstrom": [[9.567, 5.524, 0.0], [-9.567, 5.524, 0.0], [0.0, 0.0, 46.017]], "sites_fractional": [["Ga", 0.9983, 0.4959, 0.6073], ["Ga", 0.1644, 0.8298, 0.6105], ["Ga", 0.9998, 0.9947, 0.6096], ["Ga", 0.1629, 0.3271, 0.6096], ["Ga", 0.3272, 0.6553, 0.6092], ["Ga", 0.3313, 0.1605, 0.6093], ["Ga", 0.4959, 0.493, 0.6062], ["Ga", 0.6622, 0.8351, 0.6099], ["Ga", 0.4963, 0.9967, 0.6109], ["Ga", 0.669, 0.3346, 0.6128], ["Ga", 0.8284, 0.6672, 0.6084], ["Ga", 0.8366, 0.1668, 0.6111], ["N", 0.1643, 0.6649, 0.5958], ["N", 0.3312, 0.9942, 0.5959], ["N", 0.165, 0.1611, 0.5958], ["N", 0.3289, 0.49, 0.594], ["N", 0.4932, 0.8292, 0.5964], ["N", 0.5015, 0.3271, 0.5956], ["N", 0.6609, 0.6671, 0.5951], ["N", 0.833, 0.9979, 0.5966], ["N", 0.6672, 0.1656, 0.5983], ["N", 0.8293, 0.4999, 0.596], ["N", 0.9995, 0.8302, 0.5955], ["N", 0.9989, 0.3276, 0.5947], ["Ga", 0.1666, 0.6671, 0.5533], ["Ga", 0.3331, 0.999, 0.5535], ["Ga", 0.1667, 0.1662, 0.5534], ["Ga", 0.3323, 0.4985, 0.5525], ["Ga", 0.499, 0.8328, 0.5537], ["Ga", 0.5008, 0.3319, 0.5533], ["Ga", 0.6661, 0.6674, 0.5529], ["Ga", 0.8335, 0.9999, 0.5538], ["Ga", 0.667, 0.1671, 0.5545], ["Ga", 0.8318, 0.4995, 0.5535], ["Ga", 0.0005, 0.8333, 0.5532], ["Ga", 1.0, 0.3318, 0.5529], ["N", 0.0, 0.5, 0.5394], ["N", 0.1667, 0.8333, 0.5394], ["N", 0.0, 0.0, 0.5394], ["N", 0.1667, 0.3333, 0.5394], ["N", 0.3333, 0.6667, 0.5394], ["N", 0.3333, 0.1667, 0.5394], ["N", 0.5, 0.5, 0.5394], ["N", 0.6667, 0.8333, 0.5394], ["N", 0.5, 0.0, 0.5394], ["N", 0.6667, 0.3333, 0.5394], ["N", 0.8333, 0.6667, 0.5394], ["N", 0.8333, 0.1667, 0.5394], ["Ga", 0.0, 0.5, 0.4968], ["Ga", 0.1667, 0.8333, 0.4968], ["Ga", 0.0, 0.0, 0.4968], ["Ga", 0.1667, 0.3333, 0.4968], ["Ga", 0.3333, 0.6667, 0.4968], ["Ga", 0.3333, 0.1667, 0.4968], ["Ga", 0.5, 0.5, 0.4968], ["Ga", 0.6667, 0.8333, 0.4968], ["Ga", 0.5, 0.0, 0.4968], ["Ga", 0.6667, 0.3333, 0.4968], ["Ga", 0.8333, 0.6667, 0.4968], ["Ga", 0.8333, 0.1667, 0.4968], ["N", 0.1667, 0.6667, 0.4829], ["N", 0.3333, 1.0, 0.4829], ["N", 0.1667, 0.1667, 0.4829], ["N", 0.3333, 0.5, 0.4829], ["N", 0.5, 0.8333, 0.4829], ["N", 0.5, 0.3333, 0.4829], ["N", 0.6667, 0.6667, 0.4829], ["N", 0.8333, 1.0, 0.4829], ["N", 0.6667, 0.1667, 0.4829], ["N", 0.8333, 0.5, 0.4829], ["N", 0.0, 0.8333, 0.4829], ["N", 1.0, 0.3333, 0.4829], ["Ga", 0.1667, 0.6667, 0.4404], ["Ga", 0.3333, 1.0, 0.4404], ["Ga", 0.1667, 0.1667, 0.4404], ["Ga", 0.3333, 0.5, 0.4404], ["Ga", 0.5, 0.8333, 0.4404], ["Ga", 0.5, 0.3333, 0.4404], ["Ga", 0.6667, 0.6667, 0.4404], ["Ga", 0.8333, 1.0, 0.4404], ["Ga", 0.6667, 0.1667, 0.4404], ["Ga", 0.8333, 0.5, 0.4404], ["Ga", 0.0, 0.8333, 0.4404], ["Ga", 1.0, 0.3333, 0.4404], ["N", 0.0, 0.5, 0.4265], ["N", 0.1667, 0.8333, 0.4265], ["N", 0.0, 0.0, 0.4265], ["N", 0.1667, 0.3333, 0.4265], ["N", 0.3333, 0.6667, 0.4265], ["N", 0.3333, 0.1667, 0.4265], ["N", 0.5, 0.5, 0.4265], ["N", 0.6667, 0.8333, 0.4265], ["N", 0.5, 0.0, 0.4265], ["N", 0.6667, 0.3333, 0.4265], ["N", 0.8333, 0.6667, 0.4265], ["N", 0.8333, 0.1667, 0.4265], ["Ga", 0.0, 0.5, 0.384], ["Ga", 0.1667, 0.8333, 0.384], ["Ga", 0.0, 0.0, 0.384], ["Ga", 0.1667, 0.3333, 0.384], ["Ga", 0.3333, 0.6667, 0.384], ["Ga", 0.3333, 0.1667, 0.384], ["Ga", 0.5, 0.5, 0.384], ["Ga", 0.6667, 0.8333, 0.384], ["Ga", 0.5, 0.0, 0.384], ["Ga", 0.6667, 0.3333, 0.384], ["Ga", 0.8333, 0.6667, 0.384], ["Ga", 0.8333, 0.1667, 0.384], ["N", 0.1667, 0.6667, 0.3701], ["N", 0.3333, 1.0, 0.3701], ["N", 0.1667, 0.1667, 0.3701], ["N", 0.3333, 0.5, 0.3701], ["N", 0.5, 0.8333, 0.3701], ["N", 0.5, 0.3333, 0.3701], ["N", 0.6667, 0.6667, 0.3701], ["N", 0.8333, 1.0, 0.3701], ["N", 0.6667, 0.1667, 0.3701], ["N", 0.8333, 0.5, 0.3701], ["N", 0.0, 0.8333, 0.3701], ["N", 1.0, 0.3333, 0.3701], ["H", 0.3333, 1.0, 0.3479], ["H", 0.1667, 0.1667, 0.3479], ["H", 0.3333, 0.5, 0.3479], ["H", 0.5, 0.8333, 0.3479], ["H", 0.6667, 0.6667, 0.3479], ["H", 0.6667, 0.1667, 0.3479], ["H", 0.8333, 0.5, 0.3479], ["H", 0.0, 0.8333, 0.3479], ["H", 1.0, 0.3333, 0.3479], ["Ga", 0.0002, 0.4991, 0.0005], ["Ga", 0.1671, 0.8336, 0.0016], ["Ga", 0.0035, 0.0074, 0.9992], ["Ga", 0.1704, 0.3372, 0.0005], ["Ga", 0.3376, 0.669, 0.0001], ["Ga", 0.3311, 0.1639, 0.9991], ["Ga", 0.5054, 0.503, 0.0008], ["Ga", 0.6745, 0.8357, 0.9992], ["Ga", 0.5041, 0.0038, 0.001], ["Ga", 0.6688, 0.3329, 0.9987], ["Ga", 0.8328, 0.6633, 0.0025], ["Ga", 0.8353, 0.169, 0.0013], ["N", 0.1699, 0.6671, 0.0142], ["N", 0.3345, 0.0002, 0.0143], ["N", 0.1694, 0.1708, 0.0141], ["N", 0.3368, 0.5026, 0.0135], ["N", 0.5057, 0.8353, 0.0131], ["N", 0.4989, 0.3317, 0.0126], ["N", 0.6686, 0.6677, 0.0152], ["N", 0.8375, 0.0027, 0.014], ["N", 0.669, 0.1677, 0.0145], ["N", 0.8328, 0.4966, 0.015], ["N", 0.0007, 0.8376, 0.013], ["N", 0.0042, 0.3354, 0.0143], ["Ga", 0.1671, 0.6664, 0.0565], ["Ga", 0.3338, 0.0005, 0.0565], ["Ga", 0.1672, 0.1672, 0.0564], ["Ga", 0.3338, 0.5003, 0.0564], ["Ga", 0.5012, 0.8336, 0.056], ["Ga", 0.5, 0.3328, 0.0557], ["Ga", 0.6667, 0.667, 0.0569], ["Ga", 0.834, 0.0001, 0.0563], ["Ga", 0.6671, 0.1672, 0.0566], ["Ga", 0.8329, 0.4987, 0.0568], ["Ga", 0.0001, 0.8345, 0.0563], ["Ga", 0.0007, 0.3337, 0.0566], ["N", 0.0, 0.5, 0.0703], ["N", 0.1667, 0.8333, 0.0703], ["N", 0.0, 0.0, 0.0703], ["N", 0.1667, 0.3333, 0.0703], ["N", 0.3333, 0.6667, 0.0703], ["N", 0.3333, 0.1667, 0.0703], ["N", 0.5, 0.5, 0.0703], ["N", 0.6667, 0.8333, 0.0703], ["N", 0.5, 0.0, 0.0703], ["N", 0.6667, 0.3333, 0.0703], ["N", 0.8333, 0.6667, 0.0703], ["N", 0.8333, 0.1667, 0.0703], ["Ga", 0.0, 0.5, 0.1129], ["Ga", 0.1667, 0.8333, 0.1129], ["Ga", 0.0, 0.0, 0.1129], ["Ga", 0.1667, 0.3333, 0.1129], ["Ga", 0.3333, 0.6667, 0.1129], ["Ga", 0.3333, 0.1667, 0.1129], ["Ga", 0.5, 0.5, 0.1129], ["Ga", 0.6667, 0.8333, 0.1129], ["Ga", 0.5, 0.0, 0.1129], ["Ga", 0.6667, 0.3333, 0.1129], ["Ga", 0.8333, 0.6667, 0.1129], ["Ga", 0.8333, 0.1667, 0.1129], ["N", 0.1667, 0.6667, 0.1268], ["N", 0.3333, 1.0, 0.1268], ["N", 0.1667, 0.1667, 0.1268], ["N", 0.3333, 0.5, 0.1268], ["N", 0.5, 0.8333, 0.1268], ["N", 0.5, 0.3333, 0.1268], ["N", 0.6667, 0.6667, 0.1268], ["N", 0.8333, 1.0, 0.1268], ["N", 0.6667, 0.1667, 0.1268], ["N", 0.8333, 0.5, 0.1268], ["N", 0.0, 0.8333, 0.1268], ["N", 1.0, 0.3333, 0.1268], ["Ga", 0.1667, 0.6667, 0.1693], ["Ga", 0.3333, 1.0, 0.1693], ["Ga", 0.1667, 0.1667, 0.1693], ["Ga", 0.3333, 0.5, 0.1693], ["Ga", 0.5, 0.8333, 0.1693], ["Ga", 0.5, 0.3333, 0.1693], ["Ga", 0.6667, 0.6667, 0.1693], ["Ga", 0.8333, 1.0, 0.1693], ["Ga", 0.6667, 0.1667, 0.1693], ["Ga", 0.8333, 0.5, 0.1693], ["Ga", 0.0, 0.8333, 0.1693], ["Ga", 1.0, 0.3333, 0.1693], ["N", 0.0, 0.5, 0.1832], ["N", 0.1667, 0.8333, 0.1832], ["N", 0.0, 0.0, 0.1832], ["N", 0.1667, 0.3333, 0.1832], ["N", 0.3333, 0.6667, 0.1832], ["N", 0.3333, 0.1667, 0.1832], ["N", 0.5, 0.5, 0.1832], ["N", 0.6667, 0.8333, 0.1832], ["N", 0.5, 0.0, 0.1832], ["N", 0.6667, 0.3333, 0.1832], ["N", 0.8333, 0.6667, 0.1832], ["N", 0.8333, 0.1667, 0.1832], ["Ga", 0.0, 0.5, 0.2258], ["Ga", 0.1667, 0.8333, 0.2258], ["Ga", 0.0, 0.0, 0.2258], ["Ga", 0.1667, 0.3333, 0.2258], ["Ga", 0.3333, 0.6667, 0.2258], ["Ga", 0.3333, 0.1667, 0.2258], ["Ga", 0.5, 0.5, 0.2258], ["Ga", 0.6667, 0.8333, 0.2258], ["Ga", 0.5, 0.0, 0.2258], ["Ga", 0.6667, 0.3333, 0.2258], ["Ga", 0.8333, 0.6667, 0.2258], ["Ga", 0.8333, 0.1667, 0.2258], ["N", 0.1667, 0.6667, 0.2397], ["N", 0.3333, 1.0, 0.2397], ["N", 0.1667, 0.1667, 0.2397], ["N", 0.3333, 0.5, 0.2397], ["N", 0.5, 0.8333, 0.2397], ["N", 0.5, 0.3333, 0.2397], ["N", 0.6667, 0.6667, 0.2397], ["N", 0.8333, 1.0, 0.2397], ["N", 0.6667, 0.1667, 0.2397], ["N", 0.8333, 0.5, 0.2397], ["N", 0.0, 0.8333, 0.2397], ["N", 1.0, 0.3333, 0.2397], ["H", 0.3333, 1.0, 0.2618], ["H", 0.1667, 0.1667, 0.2618], ["H", 0.3333, 0.5, 0.2618], ["H", 0.5, 0.8333, 0.2618], ["H", 0.6667, 0.6667, 0.2618], ["H", 0.6667, 0.1667, 0.2618], ["H", 0.8333, 0.5, 0.2618], ["H", 0.0, 0.8333, 0.2618], ["H", 1.0, 0.3333, 0.2618], ["O", 0.2485, 0.7408, 0.8612], ["Hf", 0.457, 0.9105, 0.8634], ["Hf", 0.3272, 0.9302, 0.6825], ["O", 0.2661, 0.7371, 0.6957], ["B", 0.5228, 0.3833, 0.9055], ["O", 0.788, 0.9814, 0.6997], ["O", 0.6431, 0.8392, 0.6506], ["O", 0.9047, 0.6086, 0.6886], ["O", 0.7875, 0.8724, 0.7463], ["O", 0.8344, 0.1417, 0.6522], ["O", 0.196, 0.1211, 0.7515], ["O", 0.5755, 0.1125, 0.7554], ["O", 0.2914, 0.1208, 0.96], ["Hf", 0.82, 0.6059, 0.8732], ["B", 0.454, 0.6723, 0.8894], ["O", 0.17, 0.5671, 0.8171], ["Hf", 0.2397, 0.4556, 0.677], ["O", 0.5344, 0.6795, 0.9129], ["Hf", 0.6627, 0.7608, 0.7801], ["Hf", 0.6562, 0.0287, 0.6801], ["O", 0.9305, 0.5417, 0.8982], ["Hf", 0.75, 0.052, 0.8145], ["O", 0.5216, 0.261, 0.9032], ["O", 0.4899, 0.0, 0.9606], ["O", 0.0773, 0.9903, 0.8513], ["O", 0.4307, 0.1495, 0.7026], ["O", 0.0466, 0.3548, 0.9033], ["Hf", 0.3297, 0.832, 0.9397], ["O", 0.8882, 0.4524, 0.7281], ["O", 0.344, 0.3579, 0.6968], ["B", 0.0017, 0.5254, 0.7472], ["B", 0.1698, 0.068, 0.9452], ["Hf", 0.1993, 0.7721, 0.8188], ["O", 0.7191, 0.8324, 0.961], ["O", 0.2866, 0.5843, 0.6453], ["O", 0.8527, 0.1748, 0.9617], ["O", 0.4914, 0.9922, 0.652], ["O", 0.9638, 0.4071, 0.8538], ["O", 0.9202, 0.1978, 0.7533], ["Hf", 0.9994, 0.3696, 0.8112], ["Hf", 0.4311, 0.1718, 0.7446], ["Hf", 0.9798, 0.1188, 0.6768], ["O", 0.5944, 0.4218, 0.7967], ["O", 0.481, 0.6203, 0.8019], ["O", 0.7595, 0.6634, 0.8054], ["Hf", 0.7807, 0.2604, 0.7519], ["Hf", 0.1094, 0.9101, 0.7482], ["B", 0.83, 0.8951, 0.7176], ["O", 0.1702, 0.6957, 0.9153], ["O", 0.8298, 0.7877, 0.8631], ["O", 0.4409, 0.9578, 0.9053], ["O", 0.0986, 0.8613, 0.7942], ["O", 0.4365, 0.3548, 0.7564], ["O", 0.1343, 0.2884, 0.6497], ["O", 0.8236, 0.6366, 0.9627], ["O", 0.9365, 0.7242, 0.7474], ["Hf", 0.1202, 0.256, 0.7485], ["Hf", 0.8603, 0.4093, 0.6791], ["O", 0.6707, 0.344, 0.655], ["O", 0.9959, 0.6965, 0.8423], ["Hf", 0.4585, 0.5245, 0.727], ["O", 0.0828, 0.2646, 0.7054], ["O", 0.6343, 0.5806, 0.7548], ["O", 0.9384, 0.1823, 0.8338], ["O", 0.1598, 0.815, 0.9609], ["Hf", 0.9461, 0.8409, 0.8238], ["O", 0.7797, 0.7546, 0.7017], ["Hf", 0.6305, 0.6681, 0.6685], ["Hf", 0.3076, 0.5732, 0.7839], ["Hf", 0.1164, 0.5588, 0.8814], ["Hf", 0.3539, 0.5021, 0.9347], ["O", 0.0049, 0.9845, 0.651], ["O", 0.9822, 0.9661, 0.7105], ["O", 0.3478, 0.6761, 0.9584], ["O", 0.6723, 0.0514, 0.8535], ["O", 0.4991, 0.9408, 0.7088], ["O", 0.8149, 0.7024, 0.6472], ["Hf", 0.9863, 0.8189, 0.6767], ["Hf", 0.0006, 0.2118, 0.9365], ["O", 0.3148, 0.962, 0.7515], ["O", 0.4536, 0.6233, 0.6914], ["O", 0.1583, 0.8397, 0.6513], ["O", 0.0463, 0.0606, 0.9581], ["O", 0.4016, 0.3846, 0.9112], ["O", 0.7891, 0.2363, 0.7972], ["Hf", 0.9911, 0.9461, 0.8891], ["O", 0.6518, 0.3031, 0.96], ["O", 0.9932, 0.504, 0.9612], ["O", 0.6563, 0.3755, 0.7497], ["O", 0.312, 0.5729, 0.8945], ["O", 0.9278, 0.0824, 0.8991], ["O", 0.8211, 0.9166, 0.8071], ["O", 0.3808, 0.9435, 0.8277], ["O", 0.1548, 0.8937, 0.7051], ["Hf", 0.7847, 0.5769, 0.7262], ["O", 0.9578, 0.4393, 0.6443], ["O", 0.5015, 0.7581, 0.8666], ["O", 0.6089, 0.4954, 0.6995], ["O", 0.6063, 0.9205, 0.7852], ["O", 0.7506, 0.1974, 0.9065], ["O", 0.6986, 0.488, 0.8422], ["B", 0.6841, 0.5249, 0.8149], ["O", 0.9706, 0.4667, 0.7737], ["Hf", 0.9869, 0.6439, 0.9377], ["Hf", 0.4744, 0.3141, 0.6733], ["B", 0.1591, 0.626, 0.7078], ["O", 0.4804, 0.7081, 0.7496], ["O", 0.2643, 0.4642, 0.7427], ["Hf", 0.6995, 0.6813, 0.9368], ["O", 0.6503, 0.5121, 0.9038], ["O", 0.3077, 0.7583, 0.7819], ["O", 0.1243, 0.6313, 0.7369], ["O", 0.1507, 0.3533, 0.7898], ["O", 0.506, 0.4846, 0.6465], ["O", 0.1536, 0.0254, 0.9171], ["O", 0.3462, 0.157, 0.6488], ["B", 0.5805, 0.4325, 0.767], ["Hf", 0.589, 0.167, 0.9292], ["O", 0.5175, 0.5354, 0.9605], ["Hf", 0.4623, 0.8897, 0.7538], ["Hf", 0.8784, 0.2172, 0.8753], ["O", 0.1826, 0.3536, 0.9582], ["O", 0.8926, 0.7568, 0.9136], ["O", 0.7505, 0.2182, 0.7022], ["O", 0.0923, 0.4991, 0.6939]]}, "structure_after_r2scan": {"lattice_angstrom": [[9.567, 5.524, 0.0], [-9.567, 5.524, 0.0], [0.0, 0.0, 46.017]], "sites_fractional": [["Ga", 0.9982, 0.4965, 0.6075], ["Ga", 0.1647, 0.831, 0.6108], ["Ga", 0.9995, 0.9956, 0.6095], ["Ga", 0.1625, 0.3278, 0.6095], ["Ga", 0.3269, 0.6567, 0.6092], ["Ga", 0.3313, 0.1625, 0.6092], ["Ga", 0.4961, 0.4944, 0.6063], ["Ga", 0.662, 0.836, 0.6097], ["Ga", 0.4955, 0.9974, 0.611], ["Ga", 0.6683, 0.3355, 0.6128], ["Ga", 0.8283, 0.6683, 0.6084], ["Ga", 0.8359, 0.1675, 0.6109], ["N", 0.1639, 0.6659, 0.5958], ["N", 0.331, 0.9956, 0.596], ["N", 0.1646, 0.1621, 0.5957], ["N", 0.3286, 0.4912, 0.5942], ["N", 0.4929, 0.8303, 0.5963], ["N", 0.5017, 0.3287, 0.5955], ["N", 0.6609, 0.668, 0.595], ["N", 0.8329, 0.999, 0.5965], ["N", 0.6665, 0.1663, 0.5982], ["N", 0.8291, 0.5005, 0.5961], ["N", 0.9999, 0.8313, 0.5956], ["N", 0.9985, 0.3284, 0.5947], ["Ga", 0.1665, 0.6673, 0.5534], ["Ga", 0.3331, 0.9991, 0.5537], ["Ga", 0.1666, 0.1665, 0.5534], ["Ga", 0.3322, 0.4986, 0.5526], ["Ga", 0.4988, 0.8331, 0.5537], ["Ga", 0.5009, 0.3322, 0.5534], ["Ga", 0.6661, 0.6675, 0.5529], ["Ga", 0.8336, 0.0002, 0.5537], ["Ga", 0.6668, 0.1671, 0.5546], ["Ga", 0.8318, 0.4996, 0.5536], ["Ga", 0.0007, 0.8334, 0.5533], ["Ga", 0.9999, 0.332, 0.5529], ["N", 0.0, 0.5, 0.5394], ["N", 0.1667, 0.8333, 0.5394], ["N", 0.0, 0.0, 0.5394], ["N", 0.1667, 0.3333, 0.5394], ["N", 0.3333, 0.6667, 0.5394], ["N", 0.3333, 0.1667, 0.5394], ["N", 0.5, 0.5, 0.5394], ["N", 0.6667, 0.8333, 0.5394], ["N", 0.5, 0.0, 0.5394], ["N", 0.6667, 0.3333, 0.5394], ["N", 0.8333, 0.6667, 0.5394], ["N", 0.8333, 0.1667, 0.5394], ["Ga", 0.0, 0.5, 0.4968], ["Ga", 0.1667, 0.8333, 0.4968], ["Ga", 0.0, 0.0, 0.4968], ["Ga", 0.1667, 0.3333, 0.4968], ["Ga", 0.3333, 0.6667, 0.4968], ["Ga", 0.3333, 0.1667, 0.4968], ["Ga", 0.5, 0.5, 0.4968], ["Ga", 0.6667, 0.8333, 0.4968], ["Ga", 0.5, 0.0, 0.4968], ["Ga", 0.6667, 0.3333, 0.4968], ["Ga", 0.8333, 0.6667, 0.4968], ["Ga", 0.8333, 0.1667, 0.4968], ["N", 0.1667, 0.6667, 0.4829], ["N", 0.3333, 1.0, 0.4829], ["N", 0.1667, 0.1667, 0.4829], ["N", 0.3333, 0.5, 0.4829], ["N", 0.5, 0.8333, 0.4829], ["N", 0.5, 0.3333, 0.4829], ["N", 0.6667, 0.6667, 0.4829], ["N", 0.8333, 1.0, 0.4829], ["N", 0.6667, 0.1667, 0.4829], ["N", 0.8333, 0.5, 0.4829], ["N", 0.0, 0.8333, 0.4829], ["N", 1.0, 0.3333, 0.4829], ["Ga", 0.1667, 0.6667, 0.4404], ["Ga", 0.3333, 1.0, 0.4404], ["Ga", 0.1667, 0.1667, 0.4404], ["Ga", 0.3333, 0.5, 0.4404], ["Ga", 0.5, 0.8333, 0.4404], ["Ga", 0.5, 0.3333, 0.4404], ["Ga", 0.6667, 0.6667, 0.4404], ["Ga", 0.8333, 1.0, 0.4404], ["Ga", 0.6667, 0.1667, 0.4404], ["Ga", 0.8333, 0.5, 0.4404], ["Ga", 0.0, 0.8333, 0.4404], ["Ga", 1.0, 0.3333, 0.4404], ["N", 0.0, 0.5, 0.4265], ["N", 0.1667, 0.8333, 0.4265], ["N", 0.0, 0.0, 0.4265], ["N", 0.1667, 0.3333, 0.4265], ["N", 0.3333, 0.6667, 0.4265], ["N", 0.3333, 0.1667, 0.4265], ["N", 0.5, 0.5, 0.4265], ["N", 0.6667, 0.8333, 0.4265], ["N", 0.5, 0.0, 0.4265], ["N", 0.6667, 0.3333, 0.4265], ["N", 0.8333, 0.6667, 0.4265], ["N", 0.8333, 0.1667, 0.4265], ["Ga", 0.0, 0.5, 0.384], ["Ga", 0.1667, 0.8333, 0.384], ["Ga", 0.0, 0.0, 0.384], ["Ga", 0.1667, 0.3333, 0.384], ["Ga", 0.3333, 0.6667, 0.384], ["Ga", 0.3333, 0.1667, 0.384], ["Ga", 0.5, 0.5, 0.384], ["Ga", 0.6667, 0.8333, 0.384], ["Ga", 0.5, 0.0, 0.384], ["Ga", 0.6667, 0.3333, 0.384], ["Ga", 0.8333, 0.6667, 0.384], ["Ga", 0.8333, 0.1667, 0.384], ["N", 0.1667, 0.6667, 0.3701], ["N", 0.3333, 1.0, 0.3701], ["N", 0.1667, 0.1667, 0.3701], ["N", 0.3333, 0.5, 0.3701], ["N", 0.5, 0.8333, 0.3701], ["N", 0.5, 0.3333, 0.3701], ["N", 0.6667, 0.6667, 0.3701], ["N", 0.8333, 1.0, 0.3701], ["N", 0.6667, 0.1667, 0.3701], ["N", 0.8333, 0.5, 0.3701], ["N", 0.0, 0.8333, 0.3701], ["N", 1.0, 0.3333, 0.3701], ["H", 0.3333, 1.0, 0.3479], ["H", 0.1667, 0.1667, 0.3479], ["H", 0.3333, 0.5, 0.3479], ["H", 0.5, 0.8333, 0.3479], ["H", 0.6667, 0.6667, 0.3479], ["H", 0.6667, 0.1667, 0.3479], ["H", 0.8333, 0.5, 0.3479], ["H", 0.0, 0.8333, 0.3479], ["H", 1.0, 0.3333, 0.3479], ["Ga", 0.0002, 0.5014, 0.0002], ["Ga", 0.1675, 0.836, 0.0016], ["Ga", 0.0039, 0.0095, 0.9991], ["Ga", 0.1706, 0.339, 0.0003], ["Ga", 0.3376, 0.6712, 0.0], ["Ga", 0.3313, 0.166, 0.9991], ["Ga", 0.5057, 0.5053, 0.0004], ["Ga", 0.6748, 0.8381, 0.9993], ["Ga", 0.5043, 0.0057, 0.001], ["Ga", 0.6684, 0.3345, 0.9986], ["Ga", 0.8329, 0.6651, 0.0023], ["Ga", 0.8357, 0.1711, 0.0011], ["N", 0.17, 0.6692, 0.0141], ["N", 0.3349, 0.0024, 0.0143], ["N", 0.1697, 0.1728, 0.0141], ["N", 0.3371, 0.5046, 0.0134], ["N", 0.5059, 0.8372, 0.0132], ["N", 0.499, 0.334, 0.0126], ["N", 0.6689, 0.6696, 0.015], ["N", 0.8384, 0.005, 0.014], ["N", 0.6695, 0.1697, 0.0145], ["N", 0.8329, 0.4984, 0.0149], ["N", 0.0009, 0.8394, 0.0131], ["N", 0.0048, 0.3379, 0.0142], ["Ga", 0.167, 0.6665, 0.0564], ["Ga", 0.3338, 0.0007, 0.0565], ["Ga", 0.1672, 0.1675, 0.0563], ["Ga", 0.3338, 0.5005, 0.0563], ["Ga", 0.5012, 0.8339, 0.056], ["Ga", 0.4999, 0.3331, 0.0556], ["Ga", 0.6667, 0.6672, 0.0568], ["Ga", 0.8341, 0.0005, 0.0563], ["Ga", 0.6672, 0.1674, 0.0565], ["Ga", 0.8329, 0.4988, 0.0566], ["Ga", 0.0001, 0.8348, 0.0562], ["Ga", 0.0008, 0.3341, 0.0564], ["N", 0.0, 0.5, 0.0703], ["N", 0.1667, 0.8333, 0.0703], ["N", 0.0, 0.0, 0.0703], ["N", 0.1667, 0.3333, 0.0703], ["N", 0.3333, 0.6667, 0.0703], ["N", 0.3333, 0.1667, 0.0703], ["N", 0.5, 0.5, 0.0703], ["N", 0.6667, 0.8333, 0.0703], ["N", 0.5, 0.0, 0.0703], ["N", 0.6667, 0.3333, 0.0703], ["N", 0.8333, 0.6667, 0.0703], ["N", 0.8333, 0.1667, 0.0703], ["Ga", 0.0, 0.5, 0.1129], ["Ga", 0.1667, 0.8333, 0.1129], ["Ga", 0.0, 0.0, 0.1129], ["Ga", 0.1667, 0.3333, 0.1129], ["Ga", 0.3333, 0.6667, 0.1129], ["Ga", 0.3333, 0.1667, 0.1129], ["Ga", 0.5, 0.5, 0.1129], ["Ga", 0.6667, 0.8333, 0.1129], ["Ga", 0.5, 0.0, 0.1129], ["Ga", 0.6667, 0.3333, 0.1129], ["Ga", 0.8333, 0.6667, 0.1129], ["Ga", 0.8333, 0.1667, 0.1129], ["N", 0.1667, 0.6667, 0.1268], ["N", 0.3333, 1.0, 0.1268], ["N", 0.1667, 0.1667, 0.1268], ["N", 0.3333, 0.5, 0.1268], ["N", 0.5, 0.8333, 0.1268], ["N", 0.5, 0.3333, 0.1268], ["N", 0.6667, 0.6667, 0.1268], ["N", 0.8333, 1.0, 0.1268], ["N", 0.6667, 0.1667, 0.1268], ["N", 0.8333, 0.5, 0.1268], ["N", 0.0, 0.8333, 0.1268], ["N", 1.0, 0.3333, 0.1268], ["Ga", 0.1667, 0.6667, 0.1693], ["Ga", 0.3333, 1.0, 0.1693], ["Ga", 0.1667, 0.1667, 0.1693], ["Ga", 0.3333, 0.5, 0.1693], ["Ga", 0.5, 0.8333, 0.1693], ["Ga", 0.5, 0.3333, 0.1693], ["Ga", 0.6667, 0.6667, 0.1693], ["Ga", 0.8333, 1.0, 0.1693], ["Ga", 0.6667, 0.1667, 0.1693], ["Ga", 0.8333, 0.5, 0.1693], ["Ga", 0.0, 0.8333, 0.1693], ["Ga", 1.0, 0.3333, 0.1693], ["N", 0.0, 0.5, 0.1832], ["N", 0.1667, 0.8333, 0.1832], ["N", 0.0, 0.0, 0.1832], ["N", 0.1667, 0.3333, 0.1832], ["N", 0.3333, 0.6667, 0.1832], ["N", 0.3333, 0.1667, 0.1832], ["N", 0.5, 0.5, 0.1832], ["N", 0.6667, 0.8333, 0.1832], ["N", 0.5, 0.0, 0.1832], ["N", 0.6667, 0.3333, 0.1832], ["N", 0.8333, 0.6667, 0.1832], ["N", 0.8333, 0.1667, 0.1832], ["Ga", 0.0, 0.5, 0.2258], ["Ga", 0.1667, 0.8333, 0.2258], ["Ga", 0.0, 0.0, 0.2258], ["Ga", 0.1667, 0.3333, 0.2258], ["Ga", 0.3333, 0.6667, 0.2258], ["Ga", 0.3333, 0.1667, 0.2258], ["Ga", 0.5, 0.5, 0.2258], ["Ga", 0.6667, 0.8333, 0.2258], ["Ga", 0.5, 0.0, 0.2258], ["Ga", 0.6667, 0.3333, 0.2258], ["Ga", 0.8333, 0.6667, 0.2258], ["Ga", 0.8333, 0.1667, 0.2258], ["N", 0.1667, 0.6667, 0.2397], ["N", 0.3333, 1.0, 0.2397], ["N", 0.1667, 0.1667, 0.2397], ["N", 0.3333, 0.5, 0.2397], ["N", 0.5, 0.8333, 0.2397], ["N", 0.5, 0.3333, 0.2397], ["N", 0.6667, 0.6667, 0.2397], ["N", 0.8333, 1.0, 0.2397], ["N", 0.6667, 0.1667, 0.2397], ["N", 0.8333, 0.5, 0.2397], ["N", 0.0, 0.8333, 0.2397], ["N", 1.0, 0.3333, 0.2397], ["H", 0.3333, 1.0, 0.2618], ["H", 0.1667, 0.1667, 0.2618], ["H", 0.3333, 0.5, 0.2618], ["H", 0.5, 0.8333, 0.2618], ["H", 0.6667, 0.6667, 0.2618], ["H", 0.6667, 0.1667, 0.2618], ["H", 0.8333, 0.5, 0.2618], ["H", 0.0, 0.8333, 0.2618], ["H", 1.0, 0.3333, 0.2618], ["O", 0.2467, 0.745, 0.8609], ["Hf", 0.4529, 0.9193, 0.8636], ["Hf", 0.3274, 0.9322, 0.6836], ["O", 0.2673, 0.7418, 0.6985], ["B", 0.5239, 0.3912, 0.9051], ["O", 0.786, 0.9837, 0.6992], ["O", 0.6422, 0.8407, 0.6501], ["O", 0.9028, 0.6126, 0.6885], ["O", 0.7859, 0.8764, 0.7459], ["O", 0.834, 0.1446, 0.652], ["O", 0.1905, 0.1262, 0.7518], ["O", 0.5712, 0.1178, 0.7555], ["O", 0.2926, 0.1266, 0.9599], ["Hf", 0.8206, 0.6142, 0.8728], ["B", 0.4553, 0.6819, 0.8898], ["O", 0.1633, 0.574, 0.816], ["Hf", 0.2387, 0.4604, 0.6771], ["O", 0.536, 0.688, 0.9132], ["Hf", 0.66, 0.7672, 0.7798], ["Hf", 0.6564, 0.0337, 0.6799], ["O", 0.9321, 0.5509, 0.8979], ["Hf", 0.7457, 0.0567, 0.8148], ["O", 0.5235, 0.2691, 0.9029], ["O", 0.4888, 0.003, 0.9609], ["O", 0.075, 0.0004, 0.8507], ["O", 0.4296, 0.1548, 0.7031], ["O", 0.0468, 0.3607, 0.9034], ["Hf", 0.3297, 0.8362, 0.9397], ["O", 0.8849, 0.4567, 0.728], ["O", 0.3435, 0.3632, 0.6966], ["B", 0.9943, 0.5281, 0.748], ["B", 0.1703, 0.0743, 0.9452], ["Hf", 0.1974, 0.7804, 0.8186], ["O", 0.7171, 0.837, 0.961], ["O", 0.2858, 0.59, 0.6456], ["O", 0.8537, 0.1791, 0.9617], ["O", 0.4895, 0.9948, 0.6521], ["O", 0.9628, 0.4137, 0.8541], ["O", 0.9171, 0.2046, 0.7527], ["Hf", 0.995, 0.3749, 0.8112], ["Hf", 0.4278, 0.1775, 0.7451], ["Hf", 0.9806, 0.1225, 0.6765], ["O", 0.5915, 0.4294, 0.7967], ["O", 0.4761, 0.6271, 0.8012], ["O", 0.7562, 0.6709, 0.8057], ["Hf", 0.776, 0.2652, 0.752], ["Hf", 0.1073, 0.9166, 0.748], ["B", 0.8278, 0.8984, 0.717], ["O", 0.1712, 0.7019, 0.9151], ["O", 0.8296, 0.7962, 0.8631], ["O", 0.4362, 0.9654, 0.9055], ["O", 0.096, 0.8689, 0.794], ["O", 0.4333, 0.3612, 0.7562], ["O", 0.1348, 0.2923, 0.6497], ["O", 0.8238, 0.6419, 0.9626], ["O", 0.9363, 0.7288, 0.7469], ["Hf", 0.1167, 0.2622, 0.7484], ["Hf", 0.8611, 0.4146, 0.6792], ["O", 0.6706, 0.3471, 0.6548], ["O", 0.9936, 0.7053, 0.8422], ["Hf", 0.4568, 0.5306, 0.7271], ["O", 0.0814, 0.2684, 0.7051], ["O", 0.632, 0.5866, 0.7548], ["O", 0.9346, 0.1883, 0.8339], ["O", 0.1607, 0.8211, 0.9609], ["Hf", 0.9444, 0.8499, 0.8235], ["O", 0.7788, 0.7587, 0.7015], ["Hf", 0.6306, 0.6713, 0.6684], ["Hf", 0.3032, 0.5804, 0.7833], ["Hf", 0.1164, 0.5636, 0.8816], ["Hf", 0.3536, 0.5069, 0.9345], ["O", 0.0046, 0.9874, 0.6506], ["O", 0.981, 0.9698, 0.71], ["O", 0.3473, 0.6798, 0.9586], ["O", 0.6685, 0.0579, 0.8537], ["O", 0.5006, 0.9479, 0.7088], ["O", 0.8149, 0.7056, 0.6469], ["Hf", 0.9862, 0.8224, 0.6766], ["Hf", 0.0006, 0.2164, 0.9363], ["O", 0.3116, 0.9671, 0.7509], ["O", 0.4539, 0.6282, 0.6911], ["O", 0.1594, 0.8417, 0.6516], ["O", 0.0465, 0.0654, 0.9583], ["O", 0.4024, 0.3923, 0.9105], ["O", 0.7845, 0.2382, 0.797], ["Hf", 0.9914, 0.9548, 0.8886], ["O", 0.6496, 0.3055, 0.96], ["O", 0.9946, 0.5115, 0.961], ["O", 0.653, 0.3813, 0.7498], ["O", 0.3136, 0.581, 0.8948], ["O", 0.927, 0.0889, 0.8988], ["O", 0.8195, 0.9242, 0.8067], ["O", 0.3766, 0.9525, 0.8281], ["O", 0.1545, 0.899, 0.7049], ["Hf", 0.7824, 0.5817, 0.7263], ["O", 0.9596, 0.443, 0.6446], ["O", 0.5027, 0.7705, 0.8674], ["O", 0.6081, 0.5001, 0.6994], ["O", 0.6044, 0.9271, 0.7849], ["O", 0.7482, 0.2019, 0.9068], ["O", 0.6964, 0.4959, 0.8422], ["B", 0.6807, 0.5323, 0.8149], ["O", 0.9565, 0.4696, 0.7745], ["Hf", 0.9875, 0.6511, 0.9375], ["Hf", 0.4739, 0.3174, 0.6736], ["B", 0.1584, 0.6282, 0.7095], ["O", 0.4772, 0.7143, 0.7492], ["O", 0.262, 0.4694, 0.7421], ["Hf", 0.7003, 0.6879, 0.9366], ["O", 0.651, 0.5198, 0.9037], ["O", 0.3088, 0.7686, 0.7823], ["O", 0.121, 0.63, 0.7386], ["O", 0.145, 0.3601, 0.7893], ["O", 0.506, 0.4881, 0.6465], ["O", 0.1537, 0.0348, 0.9169], ["O", 0.3461, 0.1652, 0.6485], ["B", 0.577, 0.4388, 0.7669], ["Hf", 0.5852, 0.1707, 0.9289], ["O", 0.5173, 0.5397, 0.9603], ["Hf", 0.4604, 0.8962, 0.7538], ["Hf", 0.8752, 0.2225, 0.8753], ["O", 0.183, 0.3572, 0.9582], ["O", 0.8938, 0.7651, 0.9135], ["O", 0.7491, 0.2224, 0.702], ["O", 0.0921, 0.5048, 0.6945]]}, "definitions": "The barrier for holes is the channel's valence edge less the insulator's, and that for electrons is the insulator's conduction edge less the channel's. By our own rule, the glass's valence edge passes over one filled level for every 20 anions, which in oxides usually puts it 0.2 to 0.7 eV under the highest, and with nitrogen can put it further. Its conduction edge passes over up to as many empty levels that are spread over fewer than ten atoms.", "run_times": ["r²SCAN and HSE06 on the channel's crystal (4 atoms): 11 s on 16 vCPUs (Intel Xeon).", "melt, quench and vibrations of the glass with PET-MAD, 6 runs (116 atoms): 1,076 to 4,463 s each on 4 vCPUs (AMD EPYC, Intel Xeon).", "r²SCAN relaxation of the glass in the DFT code, 6 runs (116 atoms): 196 to 1,174 s each on 16 vCPUs (AMD EPYC, Intel Xeon).", "levels of the glass in the DFT code, once with HSE06 and twice with dielectric-dependent PBE0, 6 runs (116 atoms): 834 to 1,668 s each on 16 vCPUs (Intel Xeon).", "melt and quench of the insulator on the channel with PET-MAD, 10 runs (293 atoms): 822 to 1,838 s each on 16 vCPUs (AMD EPYC, Intel Xeon).", "r²SCAN relaxation of the stack in the DFT code, 10 runs (383 atoms): 527 to 938 s each on 16 vCPUs (AMD EPYC, Intel Xeon)."]}